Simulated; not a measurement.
{"formula": "NaMnVO4", "space_group": "Pnma", "property": "infrared spectrum", "method": {"name": "r²SCAN+U (U = 1.7 eV on Mn and 1 eV on V), from the harmonic vibrations at Γ and the Born charges, with those charges from Berry phases, and with the electronic permittivity in HSE06", "program": "dft", "known_error": "In our tests of r²SCAN on 200 measured infrared and Raman lines of 41 crystals, half of the frequencies were within 1.6% and nine in ten within 7%, soft ones worst, but no intensity was compared with a measurement; none of those tests was on a magnet."}, "notes": ["In our tests HSE06's electronic permittivity was 5% below the measured one in MnO, and 7 to 25% below PBEsol+U's in four oxides.", "By symmetry, the optical modes are 11Ag + 7B1g + 11B2g + 7B3g, seen in Raman spectra alone; 13B1u + 9B2u + 13B3u, seen in infrared spectra alone; and 10Au, seen in neither.", "Only a few kinds of bond are examined in naming a mode's motion, so it may also stretch others.", "The magnetic order has less symmetry than the atoms, and the modes are averaged over its domains, so any splitting that it causes is left out.", "The lines are at their harmonic, transverse frequencies. Stability away from Γ wasn't calculated. Intensities are areas, averaged over directions and for a mole of the formula as it's written. A relative one has the largest as 100, and is null where symmetry forbids the line. Brackets give the direction of the field that is absorbed. Only the main shares of the kinetic energy are given.", "The remaining notes are on the crystal's structure and ground state.", "In our tests on oxides of divalent Mn or Ni, the gap in r²SCAN with a U was mostly too narrow, by up to 1.8 eV.", "r²SCAN+U can choose the wrong magnetic order, or give one to a crystal that really has none."], "caution": "Some of these results are doubtful; see the notes after them.", "values": {"infrared_active_lines": 35, "strongest_line_cm-1": 736, "its_intensity_km_per_mol": 1069, "total_intensity_km_per_mol": 4826, "highest_polar_longitudinal_frequency_cm-1": 929, "lines": [{"frequency_cm-1": 61, "symmetry": "Au", "relative_intensity": null, "raman_active": false, "kinetic_energy": "Mn 93%"}, {"frequency_cm-1": 61, "symmetry": "B3u (∥ a)", "relative_intensity": 3, "raman_active": false, "kinetic_energy": "O 52%, V 19%, Mn 16%"}, {"frequency_cm-1": 61, "symmetry": "B2u (∥ b)", "relative_intensity": 5, "raman_active": false, "kinetic_energy": "Mn 85%", "motion": "stretches Mn–O"}, {"frequency_cm-1": 73, "symmetry": "B3g", "relative_intensity": null, "raman_active": true, "kinetic_energy": "O 46%, V 30%, Na 24%", "motion": "shifts VO₄ groups"}, {"frequency_cm-1": 82, "symmetry": "B1g", "relative_intensity": null, "raman_active": true, "kinetic_energy": "O 38%, Na 33%, V 29%"}, {"frequency_cm-1": 82, "symmetry": "Au", "relative_intensity": null, "raman_active": false, "kinetic_energy": "O 53%, Mn 38%"}, {"frequency_cm-1": 98, "symmetry": "B1u (∥ c)", "relative_intensity": 5, "raman_active": false, "kinetic_energy": "Mn 45%, Na 45%"}, {"frequency_cm-1": 100, "symmetry": "Au", "relative_intensity": null, "raman_active": false, "kinetic_energy": "O 44%, Na 32%, V 19%"}, {"frequency_cm-1": 114, "symmetry": "Ag", "relative_intensity": null, "raman_active": true, "kinetic_energy": "Na 43%, O 29%, V 28%", "motion": "shifts VO₄ groups"}, {"frequency_cm-1": 117, "symmetry": "B1u (∥ c)", "relative_intensity": 0, "raman_active": false, "kinetic_energy": "O 62%, Mn 17%, V 16%"}, {"frequency_cm-1": 118, "symmetry": "B3u (∥ a)", "relative_intensity": 7, "raman_active": false, "kinetic_energy": "Mn 71%"}, {"frequency_cm-1": 124, "symmetry": "Ag", "relative_intensity": null, "raman_active": true, "kinetic_energy": "Na 56%, O 30%"}, {"frequency_cm-1": 133, "symmetry": "B2g", "relative_intensity": null, "raman_active": true, "kinetic_energy": "Na 77%, O 22%"}, {"frequency_cm-1": 137, "symmetry": "Au", "relative_intensity": null, "raman_active": false, "kinetic_energy": "Mn 42%, O 37%, V 20%"}, {"frequency_cm-1": 143, "symmetry": "B3u (∥ a)", "relative_intensity": 7, "raman_active": false, "kinetic_energy": "Na 66%"}, {"frequency_cm-1": 148, "symmetry": "B2u (∥ b)", "relative_intensity": 0, "raman_active": false, "kinetic_energy": "Mn 51%, O 29%, Na 19%"}, {"frequency_cm-1": 155, "symmetry": "B2g", "relative_intensity": null, "raman_active": true, "kinetic_energy": "Na 39%, V 32%, O 29%", "motion": "shifts VO₄ groups"}, {"frequency_cm-1": 160, "symmetry": "B2g", "relative_intensity": null, "raman_active": true, "kinetic_energy": "O 73%, Na 20%"}, {"frequency_cm-1": 161, "symmetry": "Ag", "relative_intensity": null, "raman_active": true, "kinetic_energy": "O 39%, Na 34%, V 27%", "motion": "shifts VO₄ groups"}, {"frequency_cm-1": 167, "symmetry": "B2u (∥ b)", "relative_intensity": 3, "raman_active": false, "kinetic_energy": "O 54%, Mn 43%"}, {"frequency_cm-1": 177, "symmetry": "B1g", "relative_intensity": null, "raman_active": true, "kinetic_energy": "O 94%", "motion": "turns VO₄ groups"}, {"frequency_cm-1": 179, "symmetry": "Au", "relative_intensity": null, "raman_active": false, "kinetic_energy": "Mn 62%, O 36%"}, {"frequency_cm-1": 180, "symmetry": "B1u (∥ c)", "relative_intensity": 14, "raman_active": false, "kinetic_energy": "Na 42%, Mn 37%"}, {"frequency_cm-1": 184, "symmetry": "B3u (∥ a)", "relative_intensity": 0, "raman_active": false, "kinetic_energy": "Na 71%, Mn 20%"}, {"frequency_cm-1": 186, "symmetry": "B2u (∥ b)", "relative_intensity": 0, "raman_active": false, "kinetic_energy": "O 49%, Mn 43%"}, {"frequency_cm-1": 193, "symmetry": "B1u (∥ c)", "relative_intensity": 0, "raman_active": false, "kinetic_energy": "Mn 39%, Na 33%, O 17%"}, {"frequency_cm-1": 197, "symmetry": "B3g", "relative_intensity": null, "raman_active": true, "kinetic_energy": "O 84%", "motion": "turns VO₄ groups"}, {"frequency_cm-1": 201, "symmetry": "B1u (∥ c)", "relative_intensity": 3, "raman_active": false, "kinetic_energy": "O 54%, Mn 23%"}, {"frequency_cm-1": 209, "symmetry": "B2g", "relative_intensity": null, "raman_active": true, "kinetic_energy": "O 45%, Na 33%, V 22%"}, {"frequency_cm-1": 213, "symmetry": "B3g", "relative_intensity": null, "raman_active": true, "kinetic_energy": "O 70%, Na 29%", "motion": "turns VO₄ groups"}, {"frequency_cm-1": 218, "symmetry": "B3u (∥ a)", "relative_intensity": 11, "raman_active": false, "kinetic_energy": "Mn 70%, O 23%"}, {"frequency_cm-1": 223, "symmetry": "B1u (∥ c)", "relative_intensity": 3, "raman_active": false, "kinetic_energy": "Na 46%, Mn 36%"}, {"frequency_cm-1": 224, "symmetry": "Ag", "relative_intensity": null, "raman_active": true, "kinetic_energy": "Na 59%, O 22%, V 19%"}, {"frequency_cm-1": 226, "symmetry": "B2g", "relative_intensity": null, "raman_active": true, "kinetic_energy": "O 38%, V 36%, Na 26%", "motion": "shifts VO₄ groups"}, {"frequency_cm-1": 235, "symmetry": "Ag", "relative_intensity": null, "raman_active": true, "kinetic_energy": "O 89%", "motion": "turns VO₄ groups"}, {"frequency_cm-1": 241, "symmetry": "B3u (∥ a)", "relative_intensity": 0, "raman_active": false, "kinetic_energy": "O 63%, Mn 21%", "motion": "turns VO₄ groups"}, {"frequency_cm-1": 252, "symmetry": "B1g", "relative_intensity": null, "raman_active": true, "kinetic_energy": "O 63%, V 21%, Na 16%"}, {"frequency_cm-1": 255, "symmetry": "B2u (∥ b)", "relative_intensity": 17, "raman_active": false, "kinetic_energy": "Na 47%, Mn 27%, O 20%"}, {"frequency_cm-1": 256, "symmetry": "Au", "relative_intensity": null, "raman_active": false, "kinetic_energy": "O 43%, Mn 38%, Na 17%", "motion": "stretches Mn–O"}, {"frequency_cm-1": 278, "symmetry": "B1u (∥ c)", "relative_intensity": 8, "raman_active": false, "kinetic_energy": "Mn 59%, V 20%, O 20%"}, {"frequency_cm-1": 284, "symmetry": "B3u (∥ a)", "relative_intensity": 9, "raman_active": false, "kinetic_energy": "Mn 42%, O 40%"}, {"frequency_cm-1": 304, "symmetry": "B1g", "relative_intensity": null, "raman_active": true, "kinetic_energy": "O 57%, Na 39%"}, {"frequency_cm-1": 304, "symmetry": "Au", "relative_intensity": null, "raman_active": false, "kinetic_energy": "O 47%, Na 40%"}, {"frequency_cm-1": 304, "symmetry": "B3g", "relative_intensity": null, "raman_active": true, "kinetic_energy": "O 48%, Na 42%"}, {"frequency_cm-1": 308, "symmetry": "B2u (∥ b)", "relative_intensity": 0, "raman_active": false, "kinetic_energy": "O 70%, Na 16%"}, {"frequency_cm-1": 328, "symmetry": "Ag", "relative_intensity": null, "raman_active": true, "kinetic_energy": "O 92%", "motion": "bends VO₄ groups"}, {"frequency_cm-1": 331, "symmetry": "B2g", "relative_intensity": null, "raman_active": true, "kinetic_energy": "O 85%", "motion": "bends VO₄ groups"}, {"frequency_cm-1": 346, "symmetry": "B3u (∥ a)", "relative_intensity": 0, "raman_active": false, "kinetic_energy": "O 65%, V 19%, Mn 16%", "motion": "bends VO₄ groups"}, {"frequency_cm-1": 346, "symmetry": "B3g", "relative_intensity": null, "raman_active": true, "kinetic_energy": "O 98%", "motion": "bends VO₄ groups"}, {"frequency_cm-1": 354, "symmetry": "B2u (∥ b)", "relative_intensity": 3, "raman_active": false, "kinetic_energy": "O 89%", "motion": "stretches Mn–O"}, {"frequency_cm-1": 362, "symmetry": "Au", "relative_intensity": null, "raman_active": false, "kinetic_energy": "O 85%", "motion": "bends VO₄ groups"}, {"frequency_cm-1": 363, "symmetry": "B1g", "relative_intensity": null, "raman_active": true, "kinetic_energy": "O 87%", "motion": "bends VO₄ groups"}, {"frequency_cm-1": 368, "symmetry": "B1u (∥ c)", "relative_intensity": 0, "raman_active": false, "kinetic_energy": "O 89%", "motion": "bends VO₄ groups"}, {"frequency_cm-1": 373, "symmetry": "B3u (∥ a)", "relative_intensity": 0, "raman_active": false, "kinetic_energy": "O 77%, V 20%", "motion": "bends VO₄ groups"}, {"frequency_cm-1": 378, "symmetry": "B1g", "relative_intensity": null, "raman_active": true, "kinetic_energy": "O 93%", "motion": "bends VO₄ groups"}, {"frequency_cm-1": 386, "symmetry": "B2g", "relative_intensity": null, "raman_active": true, "kinetic_energy": "O 89%", "motion": "bends VO₄ groups"}, {"frequency_cm-1": 388, "symmetry": "Ag", "relative_intensity": null, "raman_active": true, "kinetic_energy": "O 82%, V 16%", "motion": "bends VO₄ groups"}, {"frequency_cm-1": 388, "symmetry": "B1u (∥ c)", "relative_intensity": 2, "raman_active": false, "kinetic_energy": "O 74%, V 23%", "motion": "bends VO₄ groups"}, {"frequency_cm-1": 409, "symmetry": "B2u (∥ b)", "relative_intensity": 6, "raman_active": false, "kinetic_energy": "O 74%, V 17%", "motion": "bends VO₄ groups"}, {"frequency_cm-1": 414, "symmetry": "B3g", "relative_intensity": null, "raman_active": true, "kinetic_energy": "O 84%, V 15%", "motion": "bends VO₄ groups"}, {"frequency_cm-1": 419, "symmetry": "Au", "relative_intensity": null, "raman_active": false, "kinetic_energy": "O 81%", "motion": "bends VO₄ groups"}, {"frequency_cm-1": 422, "symmetry": "Ag", "relative_intensity": null, "raman_active": true, "kinetic_energy": "O 90%", "motion": "bends VO₄ groups"}, {"frequency_cm-1": 431, "symmetry": "B2g", "relative_intensity": null, "raman_active": true, "kinetic_energy": "O 88%", "motion": "bends VO₄ groups"}, {"frequency_cm-1": 435, "symmetry": "B3u (∥ a)", "relative_intensity": 4, "raman_active": false, "kinetic_energy": "O 90%", "motion": "bends VO₄ groups"}, {"frequency_cm-1": 440, "symmetry": "B1u (∥ c)", "relative_intensity": 5, "raman_active": false, "kinetic_energy": "O 85%", "motion": "bends VO₄ groups"}, {"frequency_cm-1": 722, "symmetry": "Ag", "relative_intensity": null, "raman_active": true, "kinetic_energy": "O 61%, V 39%", "motion": "stretches V–O antisymmetrically"}, {"frequency_cm-1": 736, "symmetry": "B3u (∥ a)", "relative_intensity": 100, "raman_active": false, "kinetic_energy": "O 62%, V 37%", "motion": "stretches V–O antisymmetrically"}, {"frequency_cm-1": 750, "symmetry": "B1u (∥ c)", "relative_intensity": 54, "raman_active": false, "kinetic_energy": "O 75%, V 24%", "motion": "stretches V–O"}, {"frequency_cm-1": 757, "symmetry": "B2g", "relative_intensity": null, "raman_active": true, "kinetic_energy": "O 73%, V 27%", "motion": "stretches V–O"}, {"frequency_cm-1": 760, "symmetry": "Ag", "relative_intensity": null, "raman_active": true, "kinetic_energy": "O 73%, V 27%", "motion": "stretches V–O antisymmetrically"}, {"frequency_cm-1": 773, "symmetry": "B3u (∥ a)", "relative_intensity": 4, "raman_active": false, "kinetic_energy": "O 78%, V 21%", "motion": "stretches V–O"}, {"frequency_cm-1": 776, "symmetry": "B1u (∥ c)", "relative_intensity": 37, "raman_active": false, "kinetic_energy": "O 66%, V 34%", "motion": "stretches V–O antisymmetrically"}, {"frequency_cm-1": 821, "symmetry": "B2g", "relative_intensity": null, "raman_active": true, "kinetic_energy": "O 81%, V 19%", "motion": "stretches V–O"}, {"frequency_cm-1": 826, "symmetry": "B2u (∥ b)", "relative_intensity": 96, "raman_active": false, "kinetic_energy": "O 70%, V 30%", "motion": "stretches V–O antisymmetrically"}, {"frequency_cm-1": 848, "symmetry": "Au", "relative_intensity": null, "raman_active": false, "kinetic_energy": "O 68%, V 32%", "motion": "stretches V–O antisymmetrically"}, {"frequency_cm-1": 855, "symmetry": "Ag", "relative_intensity": null, "raman_active": true, "kinetic_energy": "O 92%", "motion": "stretches V–O"}, {"frequency_cm-1": 856, "symmetry": "B3g", "relative_intensity": null, "raman_active": true, "kinetic_energy": "O 71%, V 29%", "motion": "stretches V–O antisymmetrically"}, {"frequency_cm-1": 866, "symmetry": "B1u (∥ c)", "relative_intensity": 28, "raman_active": false, "kinetic_energy": "O 90%", "motion": "stretches V–O"}, {"frequency_cm-1": 878, "symmetry": "B1g", "relative_intensity": null, "raman_active": true, "kinetic_energy": "O 68%, V 31%", "motion": "stretches V–O antisymmetrically"}, {"frequency_cm-1": 886, "symmetry": "B3u (∥ a)", "relative_intensity": 14, "raman_active": false, "kinetic_energy": "O 86%", "motion": "stretches V–O"}, {"frequency_cm-1": 905, "symmetry": "B2g", "relative_intensity": null, "raman_active": true, "kinetic_energy": "O 78%, V 22%", "motion": "stretches V–O"}]}, "structure": {"cell": {"a": 9.549, "b": 6.856, "c": 5.29}, "sites": [["Na", "4c", 0.1472, 0.25, 0.4859], ["Mn", "4a", 0, 0, 0], ["V", "4c", 0.3199, 0.25, 0.9801], ["O", "4c", 0.1375, 0.25, 0.9396], ["O", "4c", 0.3774, 0.25, 0.2911], ["O", "8d", 0.1149, 0.5535, 0.3265]], "relaxed_in": "r²SCAN+U (U = 1.7 eV on Mn and 1 eV on V)", "starting_structure": "a measured one from the Crystallography Open Database"}, "ground_state": {"method": "r²SCAN+U", "program": "dft", "energy_above_hull_meV_per_atom": 0, "magnetic_order": "antiferromagnetic"}, "notes_on_the_results": {"notes": ["The second strongest line, at 826 cm⁻¹, is 96% as strong as the strongest, so a small error could make them change places.", "The Born charges, as means over directions and each element's atoms, are 1.11 for Na, 2.68 for Mn, 3.60 for V and −1.85 for O. A line's dipole needn't follow from the mean Born charges, since their principal values run from −3.69 to −0.88 for O."]}, "run_times": {"this_property": ["r²SCAN+U finite-difference Γ-point phonons with their ground state (56 atoms, 24 k-points, spin-polarised): 48 min on 16 vCPUs (AMD EPYC).", "r²SCAN+U single point with Berry-phase polarisation, 51 runs (56 atoms, 45 k-points, spin-polarised): 42 s to 1.9 min each on 16 vCPUs (AMD EPYC), summing to 80 min.", "HSE06 single point (56 atoms, 8 k-points, spin-polarised): 3.0 min on 16 vCPUs (AMD EPYC).", "HSE06 DFPT permittivity and Born charges with their ground state (56 atoms, 8 k-points, further k-points of its own for the field's response, spin-polarised): 18 min on 32 vCPUs (AMD EPYC).", "Together these used 45 vCPU-hours."]}}